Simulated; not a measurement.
{"formula": "Cu2MnGeSe4", "space_group": "I-42m", "property": "refractive index and optical absorption", "method": {"name": "r²SCAN by independent particles, moved to HSE06's gap, without excitons, local fields, phonons or spin–orbit coupling", "program": "dft", "known_error": "We have no test on magnets, and in our tests on 54 other crystals with direct gaps over 1.2 eV, it missed the refractive index measured below the gap by 3% on average."}, "notes": ["HSE06 can hold up moments and open a false gap in a compound that is really a metal, as many with one d electron or a mixed valence are.", "The onsets share the error of HSE06's gap. In our tests on 44 magnetic insulators of 3d metals, HSE06 missed the measured gap, mostly an edge of absorption, by 0.7 eV on average, and was usually too wide.", "The remaining notes are on the crystal's structure and ground state.", "r²SCAN can choose the wrong magnetic order, or give one to a crystal that really has none."], "caution": "Some of these results are doubtful; see the notes after them.", "structure": {"cell": {"a": 5.68, "c": 11.065}, "sites": [["Cu", "4d", 0, 0.5, 0.25], ["Mn", "2a", 0, 0, 0], ["Ge", "2b", 0, 0, 0.5], ["Se", "8i", 0.2392, 0.2392, 0.3691]], "relaxed_in": "r²SCAN", "starting_structure": "a calculated one from the Alexandria database"}, "values": {"refractive_index_at_long_wavelengths": 3.0, "electronic_permittivity": 9.03, "refractive_index_at_589_nm": 3.4, "refractive_index_at_589_nm_by_polarisation": {"across c": 3.25, "along c": 3.69}, "birefringence_at_long_wavelengths": 0.148, "birefringence_at_589_nm": 0.464, "abbe_number": null, "onset_of_direct_absorption_at_1_per_μm_eV": 1.19, "onset_above_band_gap_eV": 0.02, "onset_of_direct_absorption_at_10_per_μm_eV": 1.8, "direct_absorption_at_589_nm_per_μm": 16, "efficiency_of_an_ideal_solar_cell_0.5_μm_thick_by_direct_absorption_percent": 32.4}, "ground_state": {"method": "r²SCAN", "program": "dft", "energy_above_hull_meV_per_atom": 8, "magnetic_order": "antiferromagnetic"}, "notes_on_the_results": {"notes": ["Every transition is moved up by 0.74 eV, which makes the least direct gap 1.16 eV, as in HSE06. That is also its band gap.", "The transition across r²SCAN's least direct gap is allowed: its Kane energy 2|p|²/m is 2.97 eV, as a mean over polarisations (2.7 across c and 3.5 along c). That is summed over the 3 transitions within about 0.03 eV of the lowest.", "The polarisations' onsets lie close together: their spread, from where one reaches 1 per μm to where all do, is 0.03 eV.", "Up to 8 eV, the mean ε₂, smoothed by 0.1 eV, has 5 peaks, of which the lowest in energy and the most prominent are 5.5 at 2.2 eV, 8.5 at 3.3 eV, 7.8 at 5.1 eV and 7.8 at 6.2 eV.", "Light of 589 nm lies above the direct gap, so the index there is the real part of a complex one, which we haven't tested and which can change fast with the wavelength. The mean index doesn't rise from 656 nm to 486, where it is 3.27 and 2.81, so it has no Abbe number.", "Sunlight (AM1.5G) offers 41.8 mA/cm² above the band gap of 1.16 eV, of which a film 500 nm thick on a mirror, with no reflection at its front, absorbs 40.5. With only the radiative loss of a perfect absorber with that gap, a film's efficiency would be 32.4%. That is as uncertain as the absorption near the edge.", "The shift exceeds the gap that it corrects, so the strength of the absorption near the edge is uncertain. Where that absorption is strong, the index is uncertain too, even at long wavelengths. In a magnet one shift for all transitions is crude, and those within an ion's own shell, which colour many such crystals, are missing.", "The order of its spins splits polarisations that the given structure makes alike, so the spread of the onsets is unsure, and the birefringence may owe something to that order.", "The remaining notes are on the crystal's structure and ground state.", "Without a U, the gap in r²SCAN of a compound with moments on an open d shell can be several times too narrow."]}, "run_times": {"this_property": ["HSE06 single point with band energies (16 atoms, 25 k-points, bands at 5 k-points, spin-polarised): 73 s on 16 vCPUs (AMD EPYC).", "r²SCAN single point with independent-particle optics (16 atoms, 300 k-points, 208 bands, k·p interpolation between the k-points, spin-polarised): 4.1 min on 16 vCPUs (AMD EPYC).", "r²SCAN single point with independent-particle optics (16 atoms, 300 k-points, 1 k-point for the optics, 30 empty bands, spin-polarised): 2.3 min on 16 vCPUs (AMD EPYC).", "Together these used 2.0 vCPU-hours."]}}